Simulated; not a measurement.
{"formula": "MgCdTe2", "space_group": "P3m1", "property": "point defect", "of": {"defect": "Li on Mg's site"}, "method": {"name": "r²SCAN+rVV10 supercell at one k-point, searched from several starting structures in PBEsol, corrected for its size, and set against HSE06's band edges", "program": "VASP 6.6.1, with our DFT code for the band edges and the permittivity, and pydefect 0.10.1 for the correction", "known_error": "Twenty-four acceptors' levels were 0.26 eV from measured ones on average, and mostly too deep; formation energies were 0.5 eV off for Schottky and Frenkel pairs, nearly all in halides, and a like calculation of neutral oxygen vacancies was 0.8 eV off."}, "notes": ["Charges from +1 to −1 were calculated, in a supercell of 48 atoms whose images lie 11.8 Å apart. There, at one mean-value k-point, away from Γ, VASP relaxed ten defect structures with PBEsol, and then, with r²SCAN+rVV10, the best at each charge that the defect held. A relaxation stops, often at its first step in the second functional, once it is predicted to gain under 4 meV more in the first or 8 meV in the second, and that gain is counted. One that runs out of steps may have up to 50 meV left. The size correction (after Kumagai and Oba) uses a static permittivity of 8.5 to 8.7 by axis.", "Only the nearest neighbours are listed, so longer bonds may be left out.", "The remaining notes are on the crystal's structure and ground state.", "The gap in r²SCAN+rVV10 is typically 20 to 30% too narrow, by our tests.", "With spin–orbit coupling a gap in r²SCAN+rVV10 is usually too narrow, so it needn't be nearer the real one than the gap without."], "caution": "Some of these results are doubtful; see the notes after them.", "values": {"host_band_gap_eV": 2.22, "stable_charges": [0, -1], "transition_levels": [{"charges": "0/-1", "above_valence_band_eV": 0.15, "below_conduction_band_eV": 2.07, "kind": "shallow acceptor"}], "formation_energy_with_fermi_level_at_valence_band_top_eV": {"+1": 1.5, "0": 1.13, "-1": 1.28}, "formation_energy_with_fermi_level_in_mid_gap_eV": 0.17, "growth_for_these_energies": {"favours_the_defect": "most", "chemical_potentials_from_elements_at_0_K_eV": {"Li": -1.72, "Mg": -1.97}, "in_equilibrium_with": ["solid MgTe from the Materials Project", "solid Li₂Te from the Materials Project", "solid MgTe₂ from the Materials Project"]}}, "structure": {"cell": {"a": 4.584, "c": 7.483}, "sites": [["Mg", "1a", 0, 0, 0], ["Cd", "1b", "1/3", "2/3", 0.4951], ["Te", "1a", 0, 0, 0.6266], ["Te", "1b", "1/3", "2/3", 0.1175]], "relaxed_in": "r²SCAN+rVV10", "starting_structure": "a calculated one from the Alexandria database"}, "ground_state": {"method": "r²SCAN+rVV10", "program": "our DFT code", "energy_above_hull_meV_per_atom": 4, "magnetic_order": "none"}, "notes_on_the_results": {"notes": ["Aligned by the mean electrostatic potential, HSE06's valence-band top lies 0.24 eV below r²SCAN+rVV10's, and its conduction-band bottom 0.14 eV above r²SCAN+rVV10's, whose gap is 1.84 eV with the supercell's settings. These values leave out spin–orbit coupling, which narrows the ground state's gap by 0.25 eV. Unless it is said below, a deep level stays put while those edges move, so its depth changes by that edge's shift.", "The level (0/−1) is shallow: no deeper state of its hole was found by a search that began in PBEsol, and a hydrogen-like model with a calculated band mass of 0.8 free-electron masses binds it by roughly 0.15 eV. No positive state was found to be stable in the gap (though the crossing (+1/−1) lies only 0.11 eV inside the valence band).", "At a charge of −1, it has 4 Te at 2.73 Å, where Mg had 4 Te at 2.79 Å.", "At a charge of +1 it or the atoms near it can rearrange, but the best such structure that was found misses being stable by 0.37 eV where it comes nearest: it has 4 Te at 2.60 to 2.79 Å, where Mg had 4 Te at 2.79 Å, and lies 0.6 Å off the site, and 2 Te atoms have moved 0.9 to 1.0 Å off their sites, and two Te have formed a bond of 2.80 Å.", "These energies put the crystal 4 meV per atom above its competing phases of other formulas, which is within the functional's error, so it is taken as level with them, which narrows the chemical potentials' range or fixes them.", "With the Fermi level less than 0.94 eV below the conduction-band bottom its energy is below zero, so it would form until it had pushed the Fermi level back.", "Another form of this crystal is 1 meV per atom lower, so this one may be unstable to a distortion that this supercell can't hold."]}, "run_times": {"this_property": ["Our DFT code, r²SCAN single point, 2 runs (4 atoms): 5 s (75 k-points) and 7 s (320 k-points) on 4 vCPUs (AMD EPYC).", "Our DFT code, r²SCAN single point with band energies, 3 runs (4 atoms): from 5 s (75 k-points, bands at 7 k-points) to 9 s (75 k-points, bands at 68 k-points) on 4 vCPUs (AMD EPYC), summing to 22 s.", "Our DFT code, HSE06 single point with band energies (4 atoms, 75 k-points, bands at 1 k-point): 17 s on 16 vCPUs (AMD EPYC).", "Our DFT code, r²SCAN DFPT Γ-point phonons, permittivity and Born charges with their ground state (4 atoms, 144 k-points, further k-points of its own for the field's response): 69 s on 4 vCPUs (AMD EPYC).", "pydefect, finite-size charge corrections, 12 runs: 2 to 3 s each on 4 vCPUs, summing to 25 s.", "Its runs, timed or not, include those on the perfect crystal, and any on an element, but not those behind its hull of competing phases."]}}